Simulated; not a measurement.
{"formula": "Ba8RhCuAu2", "space_group": "P2/m", "property": "plasma frequency and Fermi velocity", "method": {"name": "r²SCAN", "program": "The DFT code and BoltzTraP2 26.3.1", "known_error": "In our tests on 28 metals, its plasma frequencies missed the measured ones by 13% in the median and were mostly too high, most of all in the magnets Fe and FeSn, at 1.7 and 2.6 times the measured."}, "notes": ["BoltzTraP2 interpolated the bands from 114 irreducible k-points. The sums over the Fermi surface are at 300 K, without spin–orbit coupling. The plasma frequency is Drude's, unscreened. All electrons are taken to have one mean free path λ, which isn't calculated. Correlations that make electrons heavier are left out."], "structure": {"cell": {"a": 7.623, "b": 9.538, "c": 7.689, "beta": 89.95}, "sites": [["Ba", "2m", 0.2767, 0, 0.2935], ["Ba", "2n", 0.2914, 0.5, 0.3081], ["Ba", "4o", 0.2015, 0.2366, 0.8141], ["Rh", "1a", 0, 0, 0], ["Cu", "1b", 0, 0.5, 0], ["Au", "2l", 0.5, 0.2465, 0.5]], "relaxed_in": "r²SCAN", "starting_structure": "a calculated one from the Alexandria database"}, "values": {"plasma_frequency_eV": 1.96, "rms_fermi_velocity_1e5_m_per_s": 3.39, "resistivity_times_mean_free_path_1e-16_ohm_m2": 44.9, "lowest_plasma_frequency_eV": 1.91, "highest_plasma_frequency_eV": 2.01, "resistivity_times_mean_free_path_along_best_axis_1e-16_ohm_m2": 42.8, "resistivity_times_mean_free_path_along_worst_axis_1e-16_ohm_m2": 46.3}, "ground_state": {"method": "r²SCAN", "program": "dft", "energy_above_hull_meV_per_atom": 22, "magnetic_order": "none"}, "notes_on_the_results": {"notes": ["The plasma frequency is 2.01 eV along [101], 1.97 along b and 1.91 at 2° from [10−1], with a root mean square of 1.96. On their own k-mesh, these sums have 0.60 states per eV and atom at the Fermi level.", "The resistivity times λ is 42.8 × 10⁻¹⁶ Ω m² at 4° from [101], 45.7 at 4° from [10−1] and 46.3 along b, with a harmonic mean of 44.9."]}, "run_times": {"this_property": ["r²SCAN single point with band energies, 3 runs (12 atoms, 90 k-points): from 13 s (bands at 50 k-points) to 33 s (bands at 320 k-points) on 16 vCPUs (AMD EPYC), summing to 62 s.", "BoltzTraP2, band interpolation and Boltzmann transport, 2 runs (12 atoms): 2 s (6 bands, 50 irreducible k-points) and 2 s (7 bands, 114 irreducible k-points) on 4 vCPUs (Intel Xeon).", "Together these used 17 vCPU-minutes."]}}